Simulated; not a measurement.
{"formula": "Cu2MgTiS4", "space_group": "I-42m", "property": "point defect", "of": {"defect": "F on S's site"}, "method": {"name": "HSE06 supercell at one k-point, with the atoms held where r²SCAN left them after a search in PBEsol, and corrected for its size", "program": "VASP 6.6.1, with our DFT code for the band gap and the permittivities, and pydefect 0.10.1 for the correction"}, "notes": ["Charges from +1 to −1 were calculated, in a supercell of 48 atoms whose images lie 10.1 Å apart. There, at one mean-value k-point, away from Γ, VASP relaxed twelve defect structures with PBEsol, and then, with r²SCAN, the best at each charge that the defect held. A relaxation stops, often at its first step in the second functional, once it is predicted to gain under 4 meV more in the first or 8 meV in the second, and that gain is counted. One that runs out of steps may have up to 50 meV left. The size correction (after Kumagai and Oba) uses a static permittivity of 11.0 to 13.0 by axis.", "Only the nearest neighbours are listed, so longer bonds may be left out.", "The remaining notes are on the crystal's structure and ground state.", "r²SCAN puts Cu's and Ag's filled d levels too high, so such a compound's gap is typically 0.6 to 1.1 eV too narrow, and can close."], "caution": "Some of these results are doubtful; see the notes after them.", "structure": {"cell": {"a": 5.466, "c": 10.481}, "sites": [["Cu", "4d", 0, 0.5, 0.25], ["Mg", "2a", 0, 0, 0], ["Ti", "2b", 0, 0, 0.5], ["S", "8i", 0.2373, 0.2373, 0.3694]], "relaxed_in": "r²SCAN", "starting_structure": "a calculated one from the Alexandria database"}, "values": {"host_band_gap_eV": 1.95, "stable_charges": [1, 0], "further_charges_may_be_stable": true, "transition_levels": [{"charges": "+1/0", "above_valence_band_eV": 1.11, "below_conduction_band_eV": 0.84}]}, "ground_state": {"method": "r²SCAN", "program": "our DFT code", "energy_above_hull_meV_per_atom": 45, "magnetic_order": "none"}, "notes_on_the_results": {"notes": ["VASP then ran HSE06 on three of the defect's structures and on the perfect cell, with the atoms held. Those are the states that were stable in r²SCAN or might become so, and the hybrid hasn't tested any other charge. The valence-band top is the perfect cell's highest level, moved by r²SCAN's step from its k-point to the true top, and the gap of 1.9 eV is HSE06's by our DFT code.", "As the Fermi level rises through the gap, the defect's charge goes from +1 to 0. (+1/0) lies 1.11 eV above the valence-band top and 0.84 eV below the conduction-band bottom. No negative state was found to be stable in the gap.", "Counting from the valence-band top, the study from r²SCAN's energies, in the same gap, has (+1/0) at 1.57 eV.", "At a charge of +1, it has 1 Ti at 1.91 Å and 1 Mg at 1.95 Å, where S had 1 Ti at 2.29 Å, 2 Cu at 2.30 Å and 1 Mg at 2.45 Å (of which 2 Cu are now 3.46 Å away), and lies 0.7 Å off the site, and 2 Cu atoms have moved 0.7 Å away from the defect's site. At a charge of 0, with one unpaired electron and 91% of the atoms' spin on one Ti, it has 1 Mg at 1.90 Å and 1 Ti at 1.95 Å, where S had 1 Ti at 2.29 Å, 2 Cu at 2.30 Å and 1 Mg at 2.45 Å (of which 2 Cu are now 3.44 Å away), and lies 0.7 Å off the site, and 2 Cu atoms have moved 0.7 Å away from the defect's site.", "At a charge of −1 the extra electrons spread widely from each of the search's usual starting structures that settled in PBEsol, whose conduction band lies too low. So four distorted starting structures were relaxed again at a k-point where that band lies 0.12 eV higher. None gave a settled structure with those electrons localised in the gap. A DX centre isn't ruled out."], "on_the_method": {"known_error": "Twenty donors' levels were 0.13 eV from measured ones on average, but the eight deeper than 0.1 eV were 0.3 off and the worst 1.2."}}, "run_times": {"this_property": ["Our DFT code, r²SCAN single point (8 atoms, 75 k-points): 9 s on 4 vCPUs (Intel Xeon).", "Our DFT code, HSE06 single point with band energies (8 atoms, 5×5×5 k-mesh, bands at 4 k-points): 45 s on 16 vCPUs (AMD EPYC).", "Our DFT code, r²SCAN single point with band energies (8 atoms, 147 k-points, bands at 4 k-points): 10 s on 4 vCPUs (Intel Xeon).", "Our DFT code, r²SCAN DFPT Γ-point phonons, permittivity and Born charges with their ground state (8 atoms, 147 k-points, further k-points of its own for the field's response): 55 s on 16 vCPUs (Intel Xeon).", "pydefect, finite-size charge corrections, 15 runs: 2 to 3 s each on 4 vCPUs, summing to 36 s.", "Its runs, timed or not, include those on the perfect crystal, and the semilocal search for the defect's structures."]}}